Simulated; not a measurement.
{"formula": "Cs2KYF6", "space_group": "Fm-3m", "property": "refractive index and optical absorption", "method": {"name": "r²SCAN by independent particles, moved to HSE06's gap, without excitons, local fields, phonons or spin–orbit coupling", "program": "dft", "known_error": "In our tests on 54 crystals with direct gaps over 1.2 eV, it missed the refractive index measured below the gap by 3% on average, while Abbe numbers were about a quarter too high, and absorption near the edge was often only half the measured."}, "notes": ["The onsets rest on HSE06's gap, which is too narrow in such halides, and leave out excitons, which lower a real edge and so take back part of that error. In our tests on five, that gap lay from 1.5 eV under the measured edge of absorption to 0.3 above it.", "The remaining notes are on the crystal's structure and ground state.", "The gap of a halide in r²SCAN is typically 25 to 35% too narrow, by our tests."], "structure": {"cell": {"a": 9.436}, "sites": [["Cs", "8c", 0.25, 0.25, 0.25], ["K", "4a", 0, 0, 0], ["Y", "4b", 0.5, 0.5, 0.5], ["F", "24e", 0.2704, 0, 0]], "relaxed_in": "r²SCAN", "starting_structure": "a measured one from the Crystallography Open Database"}, "values": {"refractive_index_at_long_wavelengths": 1.47, "electronic_permittivity": 2.16, "refractive_index_at_589_nm": 1.48, "abbe_number": 88, "onset_of_direct_absorption_at_1_per_μm_eV": 8.86, "onset_above_band_gap_eV": 0.09, "onset_of_direct_absorption_at_10_per_μm_eV": 9.79, "direct_absorption_at_589_nm_per_μm": 0, "efficiency_of_an_ideal_solar_cell_0.5_μm_thick_by_direct_absorption_percent": 0.0}, "ground_state": {"method": "r²SCAN", "program": "dft", "energy_above_hull_meV_per_atom": 0, "magnetic_order": "none"}, "notes_on_the_results": {"notes": ["Every transition is moved up by 1.21 eV, which makes the least direct gap 8.77 eV, as in HSE06. That is also its band gap.", "The transition across r²SCAN's least direct gap, at Γ, is forbidden or nearly so: its Kane energy 2|p|²/m is under 0.01 eV. The first transition at that point whose mean Kane energy is 1 eV or more lies 0.07 eV higher.", "Up to 16 eV, the mean ε₂, smoothed, has peaks of 4.5 at 10.9 eV, 1.4 at 13.0 eV and 4.3 at 15.1 eV."]}, "run_times": {"this_property": ["HSE06 single point with band energies (10 atoms, 3×3×3 k-mesh, bands at 3 k-points): 10 s on 16 vCPUs (AMD EPYC).", "r²SCAN single point with independent-particle optics, 2 runs (10 atoms, 5×5×5 k-mesh): 6 s (1 k-point for the optics, 37 empty bands) and 64 s (55 empty bands) on 4 vCPUs (AMD EPYC).", "Together these used 7.3 vCPU-minutes."]}}